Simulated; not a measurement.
{"formula": "Ba2SrBi2", "space_group": "P-3m1", "property": "refractive index and optical absorption", "method": {"name": "r²SCAN+rVV10 by independent particles, moved to HSE06's gap, without excitons, local fields, phonons or spin–orbit coupling", "program": "dft", "known_error": "In our tests on 54 crystals with direct gaps over 1.2 eV, it missed the refractive index measured below the gap by 3% on average, while Abbe numbers were about a quarter too high, and absorption near the edge was often only half the measured."}, "notes": ["If p, d or f levels of Bi form a band edge, spin–orbit coupling mixes them, which can shrink the spread between polarisations.", "The onsets share the error of HSE06's gap. In our tests on 56 compounds of Tl, Pb or Bi, HSE06 without spin–orbit coupling missed the measured gap by 0.5 eV on average, and was usually too wide.", "The remaining notes are on the crystal's structure and ground state.", "The ground state's two gaps alone don't show whether spin–orbit coupling has inverted the bands.", "Without spin–orbit coupling, the gap in r²SCAN+rVV10 of a compound of Pb, Bi or Po can be far wider than the real one, as it is in PbTe and Bi₂Te₃.", "With spin–orbit coupling a gap in r²SCAN+rVV10 is usually too narrow, unless the bands are inverted, so it needn't be nearer the real one than the gap without."], "caution": "Some of these results are doubtful; see the notes after them.", "structure": {"cell": {"a": 5.858, "c": 7.435}, "sites": [["Ba", "2d", "1/3", "2/3", 0.3042], ["Sr", "1a", 0, 0, 0], ["Bi", "2d", "1/3", "2/3", 0.796]], "relaxed_in": "r²SCAN+rVV10", "starting_structure": "a guess, made by putting other elements into another crystal's structure, and relaxing or resizing it with learned potentials"}, "values": {"refractive_index_at_long_wavelengths": 3.22, "electronic_permittivity": 10.4, "refractive_index_at_589_nm": 3.86, "refractive_index_at_589_nm_by_polarisation": {"across c": 3.81, "along c": 3.99}, "birefringence_at_long_wavelengths": 0.023, "birefringence_at_589_nm": 0.178, "abbe_number": null, "onset_of_direct_absorption_at_1_per_μm_eV": 1.05, "onset_above_band_gap_eV": 0.51, "onset_of_direct_absorption_at_10_per_μm_eV": 1.42, "direct_absorption_at_589_nm_per_μm": 21, "efficiency_of_an_ideal_solar_cell_0.5_μm_thick_by_direct_absorption_percent": 13.2}, "ground_state": {"method": "r²SCAN+rVV10", "program": "dft", "energy_above_hull_meV_per_atom": 49, "magnetic_order": "none"}, "notes_on_the_results": {"notes": ["Every transition is moved up by 0.03 eV, which makes the least direct gap 0.54 eV, as in HSE06. That is also its band gap.", "The transition across r²SCAN+rVV10's least direct gap, at Γ, is allowed: its Kane energy 2|p|²/m is 1.27 eV, as a mean over polarisations (0.00 across c and 3.8 along c).", "Direct absorption that is under 1 per μm, but can still matter in a thick piece, begins at the least direct gap of 0.54 eV.", "Some polarisation reaches 1 per μm at 0.60 eV, and at 1.17 eV all of them do, a spread of 0.57 eV. By axis, it is first reached at 1.17 eV across c and 0.60 eV along c.", "Up to 8 eV, the mean ε₂, smoothed by 0.1 eV, has peaks of 12 at 2.4 eV, 9.6 at 4.6 eV and 1.8 at 7.3 eV.", "Light of 589 nm lies above the direct gap, so the index there is the real part of a complex one, which we haven't tested and which can change fast with the wavelength. The mean index doesn't rise from 656 nm to 486, where it is 3.63 and 3.29, so it has no Abbe number.", "Sunlight (AM1.5G) offers 65.4 mA/cm² above the band gap of 0.54 eV, of which a film 500 nm thick on a mirror, with no reflection at its front, absorbs 52.6. With only the radiative loss of a perfect absorber with that gap, a film's efficiency would be 13.2%.", "Spin–orbit coupling, which is left out, narrows the least direct gap by 0.18 eV, and may move the onsets by as much. A solar cell's efficiency could be far from this one.", "Spin–orbit coupling may invert these bands, which would make this spectrum's edge false.", "The remaining notes are on the crystal's structure and ground state.", "Another structure of this formula, one from Alexandria in space group Cmc2_1, lies 14 meV per atom below the crystal."]}, "run_times": {"this_property": ["HSE06 single point with band energies (5 atoms, 100 k-points, bands at 1 k-point): 16 s on 16 vCPUs (AMD EPYC).", "r²SCAN+rVV10 single point with independent-particle optics (5 atoms, 144 k-points, 82 bands, k·p interpolation between the k-points): 37 s on 4 vCPUs (AMD EPYC).", "r²SCAN+rVV10 single point with independent-particle optics (5 atoms, 144 k-points, 1 k-point for the optics, 25 empty bands): 17 s on 4 vCPUs (AMD EPYC).", "Together these used 7.9 vCPU-minutes."]}}